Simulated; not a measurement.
{"formula": "TaPtSi", "space_group": "P-62m", "property": "orbital make-up of the electronic states", "method": {"name": "r²SCAN, with Löwdin's projections of the states", "program": "our DFT code", "known_error": "In our tests on 61 crystals, our DFT code and VASP agreed within 0.05 eV on a centre and 1 point on a share nine times in ten, but another choice of orbitals often changes a share by 10 to 60% of itself, and typically moves a centre by 0.1 eV, or by 0.3 for an early metal's d and 0.7 for a metal's p."}, "notes": ["Our DFT code projects the states on free atoms' orbitals, made orthogonal by Löwdin's method, and our own script averages over energy, so counts and shares are approximate.", "A shell's centre is the mean energy of the middle 80% of its filled states, over all its element's atoms, and its marks are the means around their 10% and 90% points. Its count includes its share of the bonds, so a formally empty shell has one too.", "Energies are from the Fermi level, and states are counted down to −12 eV, or −17 for Ta 5d and Si 3p. A shell may have gaps between its marks, so its centre is a mean and needn't be a level. Weight in a distant band can pull a mark far out, and the centre too.", "Densities of states are of both spins, and are converged to about 5%, except beside narrow peaks and in dips. Those at the Fermi level are averaged over about 0.1 eV, so beside a steep edge they take in its tail.", "The rest of the states lies in shells that aren't named, such as most elements' outer s, or in no orbital, as between the atoms. Most metals' empty p shells aren't projected on, so their neighbours' counts and shares take in part of that weight.", "These states are calculated without spin–orbit coupling, which would split Pt 5d and Ta 5d."], "caution": "The crystal's structure or ground state is in some doubt; see the notes after the results.", "values": {"filled_shells": {"Ta 5d": {"electrons_per_atom": 4.2, "centre_eV": -2.99, "lower_mark_eV": -7.5, "upper_mark_eV": -0.4}, "Pt 5d": {"electrons_per_atom": 8.9, "centre_eV": -4.97, "lower_mark_eV": -7.2, "upper_mark_eV": -2.2}, "Si 3p": {"electrons_per_atom": 3.0, "centre_eV": -4.89, "lower_mark_eV": -7.8, "upper_mark_eV": -1.6}}, "states_at_the_fermi_level_per_eV_per_atom": 0.52, "mean_states_per_eV_per_atom_in_ranges_from_the_fermi_level": {"−1.5 to 0 eV": 0.53, "−0.3 to 0 eV": 0.6, "0 to 0.3 eV": 0.41, "0 to 1.5 eV": 0.58}, "shares_at_the_fermi_level_percent": {"Ta 5d": 70, "Pt 5d": 15, "Si 3p": 4, "the rest": 11}, "states_at_the_fermi_level_per_eV_per_atom_of_its_element": {"Ta 5d": 1.1, "Pt 5d": 0.23, "Si 3p": 0.066}}, "structure": {"cell": {"a": 6.384, "c": 3.859}, "sites": [["Ta", "3f", 0.4073, 0, 0], ["Pt", "3g", 0.7349, 0, 0.5], ["Si", "1a", 0, 0, 0], ["Si", "2d", "1/3", "2/3", 0.5]], "relaxed_in": "r²SCAN", "starting_structure": "a calculated one from the Open Quantum Materials Database"}, "ground_state": {"method": "r²SCAN", "program": "our DFT code", "energy_above_hull_meV_per_atom": 50, "magnetic_order": "none"}, "notes_on_the_results": {"notes": ["Within 1.5 eV of the Fermi level the density of states, per eV and atom and averaged over about 0.1 eV, is highest (0.91) at +1.35 eV. Within 1.5 eV of the Fermi level it is lowest (0.31) at −0.70 eV.", "The remaining notes are on the crystal's structure and ground state.", "The crystal lies 50 meV per atom above another structure of this formula, one from the Materials Project in space group Pnma."]}, "run_times": {"this_property": ["Our DFT code, r²SCAN single point with density of states (9 atoms, 441 k-points, 2,448-point k-mesh for the density of states): 15 s on 16 vCPUs (AMD EPYC)."]}}